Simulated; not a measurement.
{"formula": "ZnTeO4", "space_group": "C2/c", "property": "lattice thermal conductivity", "of": {"temperature_K": 300}, "method": {"name": "the phonons' Boltzmann equation with three-phonon, four-phonon and isotope scattering, and wave-like tunnelling between branches, on forces from r²SCAN", "program": "The DFT code, phono3py 4.13 and FourPhonon 1.3, with our own scripts for the force constants", "known_error": "In our test of r²SCAN near 300 K on 44 crystals that are bonded in three dimensions, it lay typically 13% above single crystals' measured values and 50% above polycrystals', and one in ten was off by a factor of 2."}, "notes": ["The crystal is taken as perfectly ordered, and any mixing of its elements on one kind of site, as in a solid solution, would usually lower the conductivity, and greatly if their masses differ widely.", "The conductivity is a mean over directions, for the perfect lattice as it is at 0 K, whether or not that survives to this temperature.", "The force constants were fitted to the forces in 118 randomly displaced supercells, with Born charges found by perturbation theory with r²SCAN.", "The strongest bonds set the cubic forces' share, which says little of a loosely held atom.", "The carriers' medians are weighted by the heat that each mode carries, and that of the free path needn't be the product of the other two. These medians follow whichever modes still carry the heat, so more scattering can raise them.", "The carriers' speed along a direction is only its part that way, and the figures that name no direction are of the mean.", "Branches are counted from the lowest at each wavevector.", "The phonons' mesh has 810 wavevectors, and a listed mode's share of the heat is that of all its equivalent wavevectors together. The modes nearest Γ also stand for the longer waves that the mesh misses, so their shares, and those of the lowest frequencies, depend on the mesh. The four-phonon rates are sampled at random, so the lifetime and share of a mode that is scattered mostly that way can be far off.", "Tunnelling between branches is in the conductivity, and is left out of the shares of the heat and of the medians.", "An element's sites are numbered in the order in which the structure lists them.", "Wavevectors q are in the reciprocal axes of the conventional cell. After ≡ comes the shortest equivalent one.", "The values leave out spin–orbit coupling.", "The remaining notes are on the crystal's structure and ground state.", "The gap of an oxide of Zn, Cd, In or tetravalent Sn in r²SCAN is often half the real one."], "values": {"conductivity_W_per_m_K": 5.8, "conductivity_by_axis_W_per_m_K": {"a": 6.8, "b": 4.4, "c": 8.4}, "principal_conductivities_W_per_m_K": [3.6, 4.4, 9.3], "isotopically_pure_conductivity_W_per_m_K": 5.9, "conductivity_in_100_nm_grains_W_per_m_K": 4.0, "conductivity_by_axis_within_one_100_nm_grain_W_per_m_K": {"a": 4.7, "b": 2.8, "c": 6.1}, "frequency_below_which_heat_is_carried_in_100_nm_grains_cm-1": {"50%": 72, "90%": 231}, "percent_of_heat_by_the_lowest_three_branches_in_100_nm_grains": 61, "lattice_thermal_diffusivity_mm2_per_s": 2.5, "isochoric_heat_capacity_MJ_per_m3_K": 2.31, "heat_carriers": {"median_free_path_nm": 28, "median_speed_km_per_s": 3.0, "median_lifetime_ps": 8.5, "percent_of_heat_capacity_that_carries_half_the_heat": 1.1}, "heat_carriers_along_the_best_direction": {"median_speed_km_per_s": 2.7, "median_lifetime_ps": 7.1, "percent_of_heat_capacity_that_carries_half_the_heat": 0.97}, "heat_carriers_along_the_worst_direction": {"median_speed_km_per_s": 1.9, "median_lifetime_ps": 11, "percent_of_heat_capacity_that_carries_half_the_heat": 0.44}, "frequency_below_which_heat_is_carried_cm-1": {"50%": 53, "90%": 186}, "percent_of_heat_by_frequency_cm-1": {"0 to 50": 48, "50 to 100": 30, "100 to 150": 9, "150 to 200": 4, "200 to 250": 3, "250 to 300": 1, "over 300": 5}, "percent_of_heat_by_branch": {"1": 21, "2": 34, "3": 18, "4": 5, "5": 7, "6": 2, "7 to 36": 14}, "modes_that_carry_the_most_heat": [{"branch": 3, "at": "q = (0, 1/5, 0)", "equivalent_wavevectors": 2, "frequency_cm-1": 28, "speed_km_per_s": 4.8, "lifetime_ps": 75, "percent_of_heat": 3.1}, {"branch": 2, "at": "q = (1/9, 0, 0)", "equivalent_wavevectors": 2, "frequency_cm-1": 14, "speed_km_per_s": 4.0, "lifetime_ps": 82, "percent_of_heat": 2.8}, {"branch": 2, "at": "q = (0, 1/5, 0)", "equivalent_wavevectors": 2, "frequency_cm-1": 23, "speed_km_per_s": 3.9, "lifetime_ps": 100, "percent_of_heat": 2.7}, {"branch": 1, "at": "q = (0, 0, 1/9)", "equivalent_wavevectors": 2, "frequency_cm-1": 21, "speed_km_per_s": 3.4, "lifetime_ps": 84, "percent_of_heat": 2.3}, {"branch": 1, "at": "q = (1/9, 1/5, 0)", "equivalent_wavevectors": 4, "frequency_cm-1": 17, "speed_km_per_s": 3.4, "lifetime_ps": 50, "percent_of_heat": 2.0}, {"branch": 2, "at": "q = (0, 0, 1/9)", "equivalent_wavevectors": 2, "frequency_cm-1": 23, "speed_km_per_s": 3.7, "lifetime_ps": 59, "percent_of_heat": 1.9}, {"branch": 2, "at": "q = (1/9, 1/5, 0)", "equivalent_wavevectors": 4, "frequency_cm-1": 24, "speed_km_per_s": 2.7, "lifetime_ps": 76, "percent_of_heat": 1.9}, {"branch": 2, "at": "q = (0, 1/5, 1/9)", "equivalent_wavevectors": 4, "frequency_cm-1": 24, "speed_km_per_s": 3.4, "lifetime_ps": 44, "percent_of_heat": 1.9}], "heat_capacity_weighted_anharmonic_linewidth_percent_of_frequency": 2.4, "cubic_forces_at_classical_thermal_displacements_percent_of_harmonic": 13, "four_phonon_percent_of_heat_carrying_phonons_scattering": 18, "tunnelling_percent_of_conductivity": 5}, "structure": {"cell": {"a": 6.039, "b": 11.619, "c": 5.019, "beta": 115.07}, "sites": [["Zn", "4e", 0, 0.2476, 0.25], ["Te", "4e", 0, 0.9275, 0.25], ["O", "8f", 0.182, 0.1874, 0.669], ["O", "8f", 0.1953, 0.0515, 0.1674]], "relaxed_in": "r²SCAN", "starting_structure": "a calculated one from the Alexandria database"}, "ground_state": {"method": "r²SCAN", "program": "dft", "energy_above_hull_meV_per_atom": 86, "magnetic_order": "none"}, "notes_on_the_results": {"notes": ["The direction of the lowest principal value lies 23° from the normal to b and c.", "The conductivity would be 26% higher without four-phonon scattering, and 2% lower in the relaxation-time approximation.", "Our own correction for the longest sound waves, which phono3py's mesh samples poorly, gives 12% of the conductivity.", "The grains' walls are taken to scatter every phonon. The conductivity in grains includes 0.30 W/(m K) of tunnelling, which was calculated again with the walls' scattering added to the modes' widths. The values by axis within one grain include tunnelling.", "Tunnelling isn't calculated again for the mean values without four-phonon scattering and with one isotope of each element, but is held at 0.29 W/(m K).", "By the fitted force constants, the lowest optical mode at Γ is 75 cm⁻¹, with 54% of its kinetic energy on Zn, 23% on O (15% on O1) and 23% on Te; and the lowest mode of the waves that double the cell, at the zone-boundary point q = (1, 0, 0) ≡ (0, 1, 0), is 29 cm⁻¹, with 41% of its kinetic energy on Zn, 38% on O (29% on O1) and 21% on Te. Under 40 cm⁻¹ the fit can be off by tens of cm⁻¹, and can hide a weak instability. A mode can be low because its atoms are heavy, so these shares needn't show which atom is held most loosely.", "A separate calculation of its harmonic spectrum, by frozen waves, found no imaginary mode at its own wavevectors.", "The remaining notes are on the crystal's structure and ground state.", "The crystal lies 86 meV per atom above another structure of this formula, one built by analogy with a form of CuTeO₄, in space group Pbcn."]}, "run_times": {"this_property": ["Drawing of randomly displaced supercells: 2 s on 4 vCPUs (AMD EPYC).", "r²SCAN single point, 92 runs: from 6 s (36 atoms, 4 k-points) to 22 s (48 atoms, 2×2×2 k-mesh) on 4 vCPUs (AMD EPYC), summing to 18 min.", "r²SCAN single point, 30 runs (60 atoms): from 5 s (6 k-points) to 13 s (2×2×2 k-mesh) on 16 vCPUs, summing to 3.8 min.", "r²SCAN DFPT permittivity and Born charges with their ground state (12 atoms, 96 k-points, further k-points of its own for the field's response): 47 s on 16 vCPUs (Intel Xeon).", "phono3py and FourPhonon, phonon Boltzmann transport with three-phonon scattering and randomly sampled four-phonon processes, after a fit of force constants to given forces (12 atoms, 810 three-phonon q-points): 7.2 min on 16 vCPUs (AMD EPYC).", "Together these used 4.3 vCPU-hours."]}}